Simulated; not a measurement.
{"formula": "C17H38N4O3", "space_group": "P1", "property": "electric field gradients and quadrupole couplings", "method": {"name": "r²SCAN+rVV10", "program": "dft", "known_error": "In our tests on 74 crystals, 83 quadrupole couplings of various elements lay typically 10% from the measured ones, and within 25% four times in five, though small ones can be far off."}, "notes": ["The gradients are for atoms at rest. Vzz is the tensor's principal value of largest size. A coupling is the size of eQVzz/h, for the isotope's tabulated quadrupole moment Q (Stone, IAEA, INDC(NDS)-0833, 2021). A site's number counts its element's sites in the structure's order.", "Our tests had no ²H, and no ¹⁴N in a molecule. Where water or a CH₃, NH₃ or NH₄ group turns, a measured coupling is an average, and can be far smaller.", "The remaining notes are on the crystal's structure and ground state.", "In a crystal of molecules, the gap in r²SCAN+rVV10 was typically 35 to 45% narrower than by G₀W₀ in our tests."], "caution": "Some of these results are doubtful; see the notes after them.", "values": {"sites": {"C1": {"Vzz_1e21_V_per_m2": 2.21, "asymmetry": 0.25}, "C2": {"Vzz_1e21_V_per_m2": 2.15, "asymmetry": 0.33}, "C3": {"Vzz_1e21_V_per_m2": 2.14, "asymmetry": 0.2}, "C4": {"Vzz_1e21_V_per_m2": 2.2, "asymmetry": 0.44}, "C5": {"Vzz_1e21_V_per_m2": -0.39, "asymmetry": 0.91}, "C6": {"Vzz_1e21_V_per_m2": 0.44, "asymmetry": 0.8}, "C7": {"Vzz_1e21_V_per_m2": -0.45, "asymmetry": 0.66}, "C8": {"Vzz_1e21_V_per_m2": 2.98, "asymmetry": 0.06}, "C9": {"Vzz_1e21_V_per_m2": 3.57, "asymmetry": 0.1}, "C10": {"Vzz_1e21_V_per_m2": 2.23, "asymmetry": 0.18}, "C11": {"Vzz_1e21_V_per_m2": 2.95, "asymmetry": 0.14}, "C12": {"Vzz_1e21_V_per_m2": 2.06, "asymmetry": 0.19}, "C13": {"Vzz_1e21_V_per_m2": 2.09, "asymmetry": 0.12}, "C14": {"Vzz_1e21_V_per_m2": 2.42, "asymmetry": 0.29}, "C15": {"Vzz_1e21_V_per_m2": 2.0, "asymmetry": 0.32}, "C16": {"Vzz_1e21_V_per_m2": 2.15, "asymmetry": 0.28}, "C17": {"Vzz_1e21_V_per_m2": 2.04, "asymmetry": 0.28}, "H1": {"Vzz_1e21_V_per_m2": 2.59, "asymmetry": 0.04, "isotope": "2H", "quadrupole_coupling_size_MHz": 0.179, "highest_NQR_line_MHz": 0.136}, "H2": {"Vzz_1e21_V_per_m2": 2.56, "asymmetry": 0.05, "isotope": "2H", "quadrupole_coupling_size_MHz": 0.177, "highest_NQR_line_MHz": 0.135}, "H3": {"Vzz_1e21_V_per_m2": 2.77, "asymmetry": 0.06, "isotope": "2H", "quadrupole_coupling_size_MHz": 0.191, "highest_NQR_line_MHz": 0.146}, "H4": {"Vzz_1e21_V_per_m2": 2.61, "asymmetry": 0.05, "isotope": "2H", "quadrupole_coupling_size_MHz": 0.18, "highest_NQR_line_MHz": 0.137}, "H5": {"Vzz_1e21_V_per_m2": 2.71, "asymmetry": 0.06, "isotope": "2H", "quadrupole_coupling_size_MHz": 0.187, "highest_NQR_line_MHz": 0.143}, "H6": {"Vzz_1e21_V_per_m2": 2.59, "asymmetry": 0.05, "isotope": "2H", "quadrupole_coupling_size_MHz": 0.179, "highest_NQR_line_MHz": 0.136}, "H7": {"Vzz_1e21_V_per_m2": 2.65, "asymmetry": 0.06, "isotope": "2H", "quadrupole_coupling_size_MHz": 0.183, "highest_NQR_line_MHz": 0.14}, "H8": {"Vzz_1e21_V_per_m2": 2.72, "asymmetry": 0.06, "isotope": "2H", "quadrupole_coupling_size_MHz": 0.188, "highest_NQR_line_MHz": 0.144}, "H9": {"Vzz_1e21_V_per_m2": 2.64, "asymmetry": 0.05, "isotope": "2H", "quadrupole_coupling_size_MHz": 0.182, "highest_NQR_line_MHz": 0.139}, "H10": {"Vzz_1e21_V_per_m2": 2.63, "asymmetry": 0.06, "isotope": "2H", "quadrupole_coupling_size_MHz": 0.182, "highest_NQR_line_MHz": 0.139}, "H11": {"Vzz_1e21_V_per_m2": 2.78, "asymmetry": 0.02, "isotope": "2H", "quadrupole_coupling_size_MHz": 0.192, "highest_NQR_line_MHz": 0.145}, "H12": {"Vzz_1e21_V_per_m2": 2.84, "asymmetry": 0.03, "isotope": "2H", "quadrupole_coupling_size_MHz": 0.197, "highest_NQR_line_MHz": 0.149}, "H13": {"Vzz_1e21_V_per_m2": 2.79, "asymmetry": 0.02, "isotope": "2H", "quadrupole_coupling_size_MHz": 0.193, "highest_NQR_line_MHz": 0.146}, "H14": {"Vzz_1e21_V_per_m2": 2.82, "asymmetry": 0.02, "isotope": "2H", "quadrupole_coupling_size_MHz": 0.195, "highest_NQR_line_MHz": 0.147}, "H15": {"Vzz_1e21_V_per_m2": 2.79, "asymmetry": 0.02, "isotope": "2H", "quadrupole_coupling_size_MHz": 0.193, "highest_NQR_line_MHz": 0.146}, "H16": {"Vzz_1e21_V_per_m2": 2.82, "asymmetry": 0.03, "isotope": "2H", "quadrupole_coupling_size_MHz": 0.195, "highest_NQR_line_MHz": 0.147}, "H17": {"Vzz_1e21_V_per_m2": 2.8, "asymmetry": 0.02, "isotope": "2H", "quadrupole_coupling_size_MHz": 0.194, "highest_NQR_line_MHz": 0.146}, "H18": {"Vzz_1e21_V_per_m2": 2.74, "asymmetry": 0.03, "isotope": "2H", "quadrupole_coupling_size_MHz": 0.19, "highest_NQR_line_MHz": 0.144}, "H19": {"Vzz_1e21_V_per_m2": 3.26, "asymmetry": 0.18, "isotope": "2H", "quadrupole_coupling_size_MHz": 0.225, "highest_NQR_line_MHz": 0.179}, "H20": {"Vzz_1e21_V_per_m2": 2.6, "asymmetry": 0.04, "isotope": "2H", "quadrupole_coupling_size_MHz": 0.18, "highest_NQR_line_MHz": 0.137}, "H21": {"Vzz_1e21_V_per_m2": 2.75, "asymmetry": 0.01, "isotope": "2H", "quadrupole_coupling_size_MHz": 0.19, "highest_NQR_line_MHz": 0.143}, "H22": {"Vzz_1e21_V_per_m2": 2.72, "asymmetry": 0.08, "isotope": "2H", "quadrupole_coupling_size_MHz": 0.188, "highest_NQR_line_MHz": 0.145}, "H23": {"Vzz_1e21_V_per_m2": 2.7, "asymmetry": 0.06, "isotope": "2H", "quadrupole_coupling_size_MHz": 0.187, "highest_NQR_line_MHz": 0.143}, "H24": {"Vzz_1e21_V_per_m2": 2.53, "asymmetry": 0.05, "isotope": "2H", "quadrupole_coupling_size_MHz": 0.175, "highest_NQR_line_MHz": 0.133}, "H25": {"Vzz_1e21_V_per_m2": 2.63, "asymmetry": 0.16, "isotope": "2H", "quadrupole_coupling_size_MHz": 0.182, "highest_NQR_line_MHz": 0.144}, "H26": {"Vzz_1e21_V_per_m2": 2.68, "asymmetry": 0.07, "isotope": "2H", "quadrupole_coupling_size_MHz": 0.185, "highest_NQR_line_MHz": 0.142}, "H27": {"Vzz_1e21_V_per_m2": 2.61, "asymmetry": 0.05, "isotope": "2H", "quadrupole_coupling_size_MHz": 0.18, "highest_NQR_line_MHz": 0.138}, "H28": {"Vzz_1e21_V_per_m2": 2.73, "asymmetry": 0.08, "isotope": "2H", "quadrupole_coupling_size_MHz": 0.189, "highest_NQR_line_MHz": 0.145}, "H29": {"Vzz_1e21_V_per_m2": 2.73, "asymmetry": 0.07, "isotope": "2H", "quadrupole_coupling_size_MHz": 0.188, "highest_NQR_line_MHz": 0.145}, "H30": {"Vzz_1e21_V_per_m2": 2.55, "asymmetry": 0.04, "isotope": "2H", "quadrupole_coupling_size_MHz": 0.176, "highest_NQR_line_MHz": 0.134}, "H31": {"Vzz_1e21_V_per_m2": 2.55, "asymmetry": 0.05, "isotope": "2H", "quadrupole_coupling_size_MHz": 0.176, "highest_NQR_line_MHz": 0.134}, "H32": {"Vzz_1e21_V_per_m2": 2.74, "asymmetry": 0.06, "isotope": "2H", "quadrupole_coupling_size_MHz": 0.19, "highest_NQR_line_MHz": 0.145}, "H33": {"Vzz_1e21_V_per_m2": 2.43, "asymmetry": 0.22, "isotope": "2H", "quadrupole_coupling_size_MHz": 0.168, "highest_NQR_line_MHz": 0.135}, "H34": {"Vzz_1e21_V_per_m2": 3.33, "asymmetry": 0.13, "isotope": "2H", "quadrupole_coupling_size_MHz": 0.23, "highest_NQR_line_MHz": 0.18}, "H35": {"Vzz_1e21_V_per_m2": 2.71, "asymmetry": 0.06, "isotope": "2H", "quadrupole_coupling_size_MHz": 0.187, "highest_NQR_line_MHz": 0.143}, "H36": {"Vzz_1e21_V_per_m2": 2.68, "asymmetry": 0.07, "isotope": "2H", "quadrupole_coupling_size_MHz": 0.185, "highest_NQR_line_MHz": 0.142}, "H37": {"Vzz_1e21_V_per_m2": 2.64, "asymmetry": 0.05, "isotope": "2H", "quadrupole_coupling_size_MHz": 0.183, "highest_NQR_line_MHz": 0.139}, "H38": {"Vzz_1e21_V_per_m2": 2.53, "asymmetry": 0.05, "isotope": "2H", "quadrupole_coupling_size_MHz": 0.175, "highest_NQR_line_MHz": 0.133}, "O1": {"Vzz_1e21_V_per_m2": 15.9, "asymmetry": 0.99, "isotope": "17O", "quadrupole_coupling_size_MHz": 9.86, "highest_NQR_line_MHz": 2.61}, "O2": {"Vzz_1e21_V_per_m2": 15.4, "asymmetry": 0.89, "isotope": "17O", "quadrupole_coupling_size_MHz": 9.51, "highest_NQR_line_MHz": 2.56}, "O3": {"Vzz_1e21_V_per_m2": 15.7, "asymmetry": 0.9, "isotope": "17O", "quadrupole_coupling_size_MHz": 9.73, "highest_NQR_line_MHz": 2.62}, "N1": {"Vzz_1e21_V_per_m2": -11.1, "asymmetry": 0.02, "Vzz_axis": "at 73° to its shortest bond (to C)", "isotope": "14N", "quadrupole_coupling_size_MHz": 5.5, "highest_NQR_line_MHz": 4.15}, "N2": {"Vzz_1e21_V_per_m2": -11.6, "asymmetry": 0.02, "Vzz_axis": "at 72° to its shortest bond (to C)", "isotope": "14N", "quadrupole_coupling_size_MHz": 5.74, "highest_NQR_line_MHz": 4.33}, "N3": {"Vzz_1e21_V_per_m2": -12.8, "asymmetry": 0.02, "Vzz_axis": "at 77° to its shortest bond (to C)", "isotope": "14N", "quadrupole_coupling_size_MHz": 6.33, "highest_NQR_line_MHz": 4.78}, "N4": {"Vzz_1e21_V_per_m2": -9.21, "asymmetry": 0.27, "Vzz_axis": "at 65° to the line to its nearest atom, an H", "isotope": "14N", "quadrupole_coupling_size_MHz": 4.55, "highest_NQR_line_MHz": 3.72}}}, "structure": {"cell": {"a": 7.626, "b": 9.078, "c": 9.033, "alpha": 117.91, "beta": 106.77, "gamma": 102.17}, "sites": [["C", "1a", 0, 0, 0], ["C", "1a", 0.0727, 0.7189, 0.1942], ["C", "1a", 0.1115, 0.8435, 0.3964], ["C", "1a", 0.1206, 0.9393, 0.1083], ["C", "1a", 0.3146, 0.731, 0.761], ["C", "1a", 0.4762, 0.5224, 0.3589], ["C", "1a", 0.5665, 0.3319, 0.7459], ["C", "1a", 0.5861, 0.6604, 0.3316], ["C", "1a", 0.5298, 0.8145, 0.9056], ["C", "1a", 0.6652, 0.1828, 0.4902], ["C", "1a", 0.7391, 0.3393, 0.6931], ["C", "1a", 0.659, -0.0116, 0.9359], ["C", "1a", 0.8099, 0.7019, 0.4034], ["C", "1a", 0.8481, 0.2929, 0.3559], ["C", "1a", 0.9701, 0.0319, 0.5715], ["C", "1a", 0.9988, 0.183, 0.5379], ["C", "1a", 0.9525, 0.2484, 0.2299], ["H", "1a", 0.0759, 0.3164, 0.6738], ["H", "1a", 0.1063, 0.0751, 0.6943], ["H", "1a", 0.0988, 0.1761, 0.4718], ["H", "1a", 0.1831, 0.7979, 0.4817], ["H", "1a", 0.1093, 0.2819, 0.3116], ["H", "1a", 0.1008, 0.1084, 0.0021], ["H", "1a", 0.2115, 0.712, 0.1863], ["H", "1a", 0.2181, 0.9804, 0.4557], ["H", "1a", 0.205, 1.0534, 0.2574], ["H", "1a", 0.2312, 0.9039, 0.061], ["H", "1a", 0.2212, 0.6254, 0.7652], ["H", "1a", 0.3222, 0.5102, 0.3238], ["H", "1a", 0.2524, 0.8339, 0.7869], ["H", "1a", 0.3046, 0.6693, 0.6204], ["H", "1a", 0.4482, 0.3442, 0.6551], ["H", "1a", 0.4696, 0.3884, 0.2628], ["H", "1a", 0.5025, 0.2038, 0.7322], ["H", "1a", 0.55, 0.5587, 0.5017], ["H", "1a", 0.5172, 0.6859, 0.1191], ["H", "1a", 0.5686, 0.7881, 0.4104], ["H", "1a", 0.6151, 0.4431, 0.8906], ["H", "1a", 0.5463, 0.1956, 0.4009], ["H", "1a", 0.595, 0.054, 0.4736], ["H", "1a", 0.5963, 0.7147, 0.8592], ["H", "1a", 0.6583, 0.9588, 0.1885], ["H", "1a", 0.5954, 0.0891, -0.0146], ["H", "1a", 0.6521, -0.0389, 0.8014], ["H", "1a", 0.7009, 0.2831, 0.2803], ["H", "1a", 0.8227, 0.5794, 0.3066], ["H", "1a", 0.8543, 0.3245, 0.7857], ["H", "1a", 0.8699, 0.7231, 0.542], ["H", "1a", 0.8477, 0.0172, 0.6103], ["H", "1a", 0.8798, 0.607, 0.8482], ["H", "1a", 0.874, 0.8127, 0.1145], ["H", "1a", 0.97, 0.5795, 0.1336], ["H", "1a", 0.9113, 0.8834, 0.8537], ["H", "1a", 0.9337, 0.4355, 0.4757], ["H", "1a", 0.9566, 0.3418, 0.1833], ["O", "1a", 0.4937, 0.5865, 0.1376], ["O", "1a", 0.5301, 0.8549, 0.0787], ["O", "1a", 0.8242, 0.5054, 0.7125], ["N", "1a", 0.8123, 0.168, 0.4147], ["N", "1a", 0.9267, 0.8553, 0.408], ["N", "1a", 0.8634, 0.0586, 0.0744], ["N", "1a", 0.9819, 0.7788, 0.0787]], "relaxed_in": "r²SCAN+rVV10", "starting_structure": "a measured one from the Crystallography Open Database"}, "ground_state": {"method": "r²SCAN+rVV10", "program": "dft", "energy_above_hull_meV_per_atom": 134, "magnetic_order": "none"}, "notes_on_the_results": {"notes": ["By Löwdin's projections, N1's p orbital along the axis of Vzz holds 1.66 electrons, and the two across it 1.14 each on average; N2's p orbital along the axis of Vzz holds 1.69 electrons, and the two across it 1.13 each on average; N3's p orbital along the axis of Vzz holds 1.72 electrons, and the two across it 1.13 each on average. These counts move charge from anions to cations, so they compare only between sites with like neighbours, and to about 0.03 electron. In our tests such counts followed large changes of a gradient, but not always those of about 10%.", "Where the asymmetry is near 1, Vzz's sign and axis say little.", "The remaining notes are on the crystal's structure and ground state.", "The crystal's relaxation moved far from the starting structure.", "Its volume ends 6% smaller than in the measured structure from which it began. The calculation leaves out thermal and zero-point expansion."]}, "run_times": {"this_property": ["r²SCAN+rVV10 single point with electric field gradients (62 atoms, 80 k-points): 29 s on 16 vCPUs (AMD EPYC).", "r²SCAN+rVV10 single point (62 atoms, 80 k-points): 52 s on 16 vCPUs (Intel Xeon).", "Together these used 22 vCPU-minutes."]}}